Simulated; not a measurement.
{"formula": "TiC", "space_group": "Fm-3m", "property": "the elastic constants, and the bulk, shear and Young's moduli, in a hybrid", "method": {"name": "small strains in a hybrid, starting from the crystal as relaxed in r²SCAN0", "program": "dft", "run_in": "r²SCAN0", "as_run": ["The DFT code strained the relaxed crystal in r²SCAN0. Its stresses are corrected for a coarse k-mesh by runs of r²SCAN. r²SCAN has next to no gap there, so that correction is rough. With unscreened exchange a metal's shear constants may be further off."], "in_general": "The crystal is strained slightly along each independent direction, in the hybrid that relaxed it and its own magnetic order. Each cell's atoms are relaxed on a coarse k-mesh, and r²SCAN's change of stress on a fine one corrects for that, except in a magnetic or correlated insulator, or where a strain nearly closes r²SCAN's gap. The moduli are Hill's means at 0 K. The DFT code relaxes the crystal and each strained cell's atoms, and gives the stresses. Our own scripts combine them and fit the constants.", "caveats": ["Those differ slightly, which adds to the error of any difference between the runs, and can by itself fail a check."]}, "caution": "Some of these results are doubtful; see the notes after them.", "structure": {"cell": {"a": 4.305}, "sites": [["Ti", "4a", 0, 0, 0], ["C", "4b", 0.5, 0.5, 0.5]], "relaxed_in": "r²SCAN0", "starting_structure": "a measured one from the Crystallography Open Database"}, "values": {"bulk_modulus_in_GPa": 284, "shear_modulus_in_GPa": 217, "Young's_modulus_in_GPa": 519}, "notes_on_the_results": {"notes": ["The DFT code strained the relaxed crystal in r²SCAN0. Its stresses are corrected for a coarse k-mesh by runs of r²SCAN. r²SCAN has next to no gap there, so that correction is rough. With unscreened exchange a metal's shear constants may be further off.", "Elastic constants in GPa (atoms relaxed under strains of about 2%): C₁₁ = 565, C₁₂ = 143, C₄₄ = 221.", "A polycrystal, by Hill's mean: bulk modulus 284 GPa, shear modulus 217 GPa, Young's modulus 519 GPa, Poisson's ratio 0.19.", "With 3,375 k-points on the coarse mesh in place of 2,197, the bulk and shear moduli are 284 and 216 GPa, and single strains' stiffnesses move by up to 1%.", "Held at the hybrid's lattice and not its own, and with its atoms relaxed, r²SCAN gives a bulk modulus of 281 GPa and a shear modulus of 201 GPa."], "on_the_method": {"caveats": ["With 3,375 k-points on the coarse mesh in place of 2,197, the bulk and shear moduli are 284 and 216 GPa, and single strains' stiffnesses move by up to 1%."]}}, "run_times": {"this_calculation": ["r²SCAN relaxation in a fixed cell for the elastic constants (2 atoms, 27×27×27 k-mesh, 1 step): 6 s on 4 vCPUs (AMD EPYC).", "r²SCAN relaxation in a fixed cell for the elastic constants, 2 runs (2 atoms, 27×27×27 k-mesh, 1 step): 7 to 10 s each on 16 vCPUs.", "r²SCAN0 relaxation in a fixed cell for the elastic constants, 2 runs (2 atoms, 13×13×13 k-mesh, 1 step): 2.2 min each on 16 vCPUs (AMD EPYC).", "r²SCAN single point for the elastic constants, 4 runs (2 atoms): from 6 s (13×13×13 k-mesh) to 8 s (15×15×15 k-mesh) on 4 vCPUs (AMD EPYC), summing to 28 s.", "r²SCAN single point for the elastic constants, 2 runs (2 atoms, 27×27×27 k-mesh): 12 s each on 4 vCPUs (AMD EPYC).", "r²SCAN0 single point for the elastic constants, 2 runs (2 atoms, 15×15×15 k-mesh): 2.4 to 3.1 min each on 16 vCPUs.", "Together these used 2.8 vCPU-hours."]}}